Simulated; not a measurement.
{"formula": "Y3ScO6", "space_group": "R-3", "property": "point defect", "of": {"defect": "interstitial Sc"}, "method": {"name": "r²SCAN supercell at one k-point, searched from several starting structures in PBEsol, relaxed in VASP, given its energies by single points in our DFT code, corrected for its size, and set against HSE06's band edges, with VASP's changes of energy in a larger supercell of 180 atoms", "program": "VASP 6.6.1 for the supercells' structures, with our DFT code for their energies, our DFT code for the band edges and the permittivity, and pydefect 0.10.1 for the correction", "known_error": "This sort of defect wasn't checked systematically, but donors' levels deeper than 0.1 eV were 0.4 eV from measured ones on average, and anion vacancies' 0.6 eV; formation energies were 0.5 eV off for Schottky and Frenkel pairs, nearly all in halides, and a like calculation of neutral oxygen vacancies was 0.8 eV off; those tests had no larger supercell. All those tests but the oxygen vacancies' had VASP's energies for the supercells, and not our DFT code's. The cells weren't relaxed again in our DFT code, which would usually change the energies only slightly. A capture's relaxation and emission peak are more sensitive to that."}, "notes": ["Charges from +3 to −3 were calculated, in a supercell of 80 atoms whose images lie 11.0 Å apart. There, at one mean-value k-point, away from Γ, VASP relaxed 32 defect structures with PBEsol, and then, with r²SCAN, the best at each charge that the defect held. A relaxation stops, often at its first step in the second functional, once it is predicted to gain under 4 meV more in the first or 8 meV in the second, and that gain is counted. One that runs out of steps may have up to 50 meV left. The size correction (after Kumagai and Oba) uses a static permittivity of 12.2 to 13.6 by axis.", "Where Sc has a partly filled d or f shell, its levels are less sure, since r²SCAN misplaces such a shell.", "The remaining notes are on the crystal's structure and ground state.", "The gap in r²SCAN is typically 20 to 30% too narrow, by our tests."], "structure": {"cell": {"a": 9.444, "c": 10.956}, "sites": [["Y", "18f", 0.0412, 0.267, 0.2058], ["Sc", "3a", 0, 0, 0], ["Sc", "3b", 0, 0, 0.5], ["O", "18f", 0.0278, 0.1856, 0.8797], ["O", "18f", 0.0274, 0.2092, 0.4033]], "relaxed_in": "r²SCAN", "starting_structure": "a calculated one from the Materials Cloud three-dimensional crystals database, as copied in the data set Massive Atomic Diversity"}, "values": {"host_band_gap_eV": 6.22, "stable_charges": null, "transition_levels": [{"charges": "+3/+2", "above_valence_band_eV": 3.82, "below_conduction_band_eV": 2.4, "kind": "electron localised at the defect"}, {"charges": "+2/+1", "above_valence_band_eV": null, "below_conduction_band_eV": null}, {"charges": "+1/0", "above_valence_band_eV": null, "below_conduction_band_eV": null}, {"charges": "0/-1", "above_valence_band_eV": null, "below_conduction_band_eV": null}], "formation_energy_with_fermi_level_at_valence_band_top_eV": {"+3": -10.5, "+2": -6.68, "+1": null, "0": null, "-1": 9.78}, "formation_energy_with_fermi_level_in_mid_gap_eV": -1.17, "growth_for_these_energies": {"favours_the_defect": "most", "chemical_potentials_from_elements_at_0_K_eV": {"Sc": 0.0}, "in_equilibrium_with": ["elemental Sc"]}, "opposite_growth": {"chemical_potentials_from_elements_at_0_K_eV": {"Sc": -8.04}, "in_equilibrium_with": ["O₂ gas at 1000 K and 1 bar", "solid Y₂O₃ from the Materials Project"], "adds_to_formation_energy_eV": 8.04}, "unpaired_electrons": {"+3": 0, "+2": 1, "+1": 0, "0": null, "-1": 2}, "capture_of_a_carrier": {"charge_before": 2, "captures": "hole", "zero_phonon_line_eV": 3.82, "relaxation_energy_eV": 0.98, "mean_phonon_energy_meV": 66, "huang_rhys_factor": 14.9, "classical_barrier_to_nonradiative_capture_eV": 2.07, "emission_peak_if_radiative_eV": 2.84, "emission_width_at_300_K_eV": 0.65}}, "ground_state": {"method": "r²SCAN", "program": "our DFT code", "energy_above_hull_meV_per_atom": 0, "magnetic_order": "none"}, "notes_on_the_results": {"notes": ["Aligned by the mean electrostatic potential, HSE06's valence-band top lies 0.74 eV below r²SCAN's, and its conduction-band bottom 0.29 eV above r²SCAN's, whose gap is 5.19 eV with the supercell's settings. Unless it is said below, a deep level stays put while those edges move, so its depth changes by that edge's shift.", "The formation energies and levels are from single points in our DFT code with r²SCAN, at the same k-point, on the structures that VASP relaxed: the perfect cell's and the defect's at charges of +3, +2, +1, 0, −1, −2 and −3, and also as the trapped electron distorts it. The elements' energies are our DFT code's too, as the chemical potentials are. The structures, the spins, the orbitals that decide which states count, the changes in the larger supercell and the relaxation that follows a capture are VASP's. So are r²SCAN's own gap and band edges above, and the energy by which the perfect crystal traps a carrier, which therefore compares only roughly with the energies here.", "With r²SCAN, VASP also relaxed the states that are stable or nearly so in a larger supercell, of 180 atoms whose images lie 14.5 Å apart, and corrected them likewise. That changed their energies by +0.03 eV at +3, +0.21 eV at +2, +0.06 eV at +2 with the electron trapped, +0.70 eV at +1, +0.49 eV at −1, +0.18 eV at −2 and +0.19 eV at −3. The results include those changes, while the structures, the relaxation that follows a capture and the energy of any state that wasn't run there are the first cell's. A still larger cell might move (0/−1) by up to as much again, either way.", "Not every state passed its checks in the larger supercell: at a charge of 0, the spin lay on other atoms there, or was shared otherwise among them. So that cell gives no settled energy at a charge of 0. Any figure for that charge is only rough, and takes its change from the nearest states that passed, as +0.59 eV at 0. That leaves the list of stable charges and the levels (+2/0) and (0/−1) unsettled.", "At the level (+3/+2) the electron is localised on a pair of Sc that were 2.72 Å apart. Its energy is taken from the orbital that it fills, in the distorted cell with that orbital empty, since r²SCAN would spread it out, and moves with the conduction-band bottom from r²SCAN to HSE06.", "At a charge of +3, it has 6 O at 2.05 to 2.18 Å. At a charge of 0, with one unpaired electron and 69% of the atoms' spin on one Sc and one Y, it has 6 O at 2.09 to 2.31 Å. At a charge of −1, with two unpaired electrons and 45% of the atoms' spin on one Sc and one Y, it has 6 O at 2.11 to 2.32 Å, and one Sc atom has moved 0.7 Å away from it. At a charge of −2, with one unpaired electron and 46% of the atoms' spin on two Y and one Sc, it has 6 O at 2.10 to 2.34 Å. At a charge of +2 the defect has the localised electron. It is shared by two Sc, which close from 2.72 to 2.59 Å and hold 46% and 36% of its orbital.", "At a charge of −3 it or the atoms near it can rearrange, but the best such structure that was found seems to miss being stable by 0.19 eV (which isn't settled) where it comes nearest: it has 6 O at 2.10 to 2.39 Å.", "At a charge of +2 the defect can capture a hole from the valence-band top, which frees 3.82 eV. The atoms then move, by 1.6 amu^½ Å in mass-weighted distance, and give 0.98 eV to phonons, so the emission peaks at 2.84 eV. Of that relaxation, 0.35 eV is the correction for the cell's size, mostly for the ions' polarisation beyond it. The motion and its forces are only those within the cell. By the forces that set off that motion, the phonons' mean energy is 66 meV, and so the Huang–Rhys factor is 15. That makes the band 0.60 eV wide at half its height in the cold, and 0.65 eV at 300 K. The two states' parabolas cross 2.1 eV up, which is the classical barrier to capture without light. Any error in HSE06's gap passes into these energies. Stiff modes rule the phonons' mean energy, so the Huang–Rhys factor is a lower bound. The hole is taken from its band's edge, though by this method it first traps itself in this crystal, by 0.48 eV, which would lower the zero-phonon line by as much. In our tests in GaN, this method's emission peaks were 0.15 to 0.9 eV too low.", "At a charge of −2, but for the move of the conduction-band bottom to HSE06's, electrons are bound hardly more deeply than in the perfect crystal, if at all, and may lie on the host. So that charge isn't counted. The closed shell at a charge of +1 came out unstable beside a stable open one, from whose structure it wasn't started. So a lower form or spin of it may have been missed, and its energy and levels aren't settled. By this method an electron also traps itself in the perfect crystal, by 0.56 eV, so no more than the rest of its depth binds it to the defect. Whether a charge more negative than −1 is stable isn't known, since that turns on an energy that this method can't give.", "O₂ is taken as no richer than at 1000 K and 1 bar, and all else is at 0 K. With the Fermi level near enough to the valence-band top its energy is below zero, so it would form until it had pushed the Fermi level back.", "The size correction reaches 1.7 eV in the first supercell, so the energy at a charge of +3 is less sure. By this method, the last electron at a charge of −1 is bound hardly more deeply, if at all, than one that traps itself in the perfect crystal, which gains 0.56 eV with its self-interaction avoided. So it may belong or pass to the host, and that charge may not be stable. Its structure at a charge of +1 isn't described here, and may differ by bonds that are broken or made. Each charge's spin was chosen in PBEsol, at a k-point that splits degenerate levels, so a higher one may be the true one. Only its likeliest places were calculated, so a lower one may have been missed. At a charge of +1 the larger supercell changed the energy by far more than is usual, so the two cells may have relaxed to different structures, and the energies and levels there are less sure. Only the nearest neighbours are listed, so longer bonds may be left out. HSE06 often makes so wide a gap too narrow, by a few tenths of an eV or, in the widest, by over 2 eV, so levels may lie further from one edge or both than is given, and one just inside the true gap may be missed. The edges' error also passes into the formation energies of charged states, and of those with a shallow or localised carrier.", "At some charges this defect may be lower with a carrier that traps itself beside it, since such a trap wasn't sought at every charge. So the values that this is likeliest to change aren't given, and the others are for the structures that were found."]}, "run_times": {"this_property": ["Our DFT code, r²SCAN single point, 10 runs: from 10 s (20 atoms, 54 k-points) to 3.0 min (81 atoms, 1 k-point, spin-polarised) on 4 vCPUs (Intel Xeon), summing to 14 min.", "Our DFT code, HSE06 single point with band energies (20 atoms, 3×3×3 k-mesh, bands at 6 k-points): 87 s on 16 vCPUs (AMD EPYC).", "Our DFT code, r²SCAN single point with band energies, 2 runs (20 atoms, 81 k-points): 8 s (bands at 4 k-points) and 17 s (bands at 14 k-points) on 4 vCPUs.", "Our DFT code, r²SCAN DFPT Γ-point phonons, permittivity and Born charges with their ground state (20 atoms, 54 k-points, further k-points of its own for the field's response): 1.7 min on 16 vCPUs (Intel Xeon).", "pydefect, finite-size charge corrections, 51 runs: 2 to 4 s each on 4 vCPUs (AMD EPYC), summing to 2.1 min.", "Its runs, timed or not, include those on the perfect crystal, and any on an element, but not those behind its hull of competing phases."]}}